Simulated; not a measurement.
{"formula": "AgSnTeSe", "space_group": "R-3m", "property": "one free layer's structure and bands, and the energy to peel it off the crystal", "method": {"name": "r²SCAN+rVV10", "program": "dft", "known_error": "In our tests its exfoliation energies lay within the wide scatter of measurements for three crystals and 35% under the one measurement for a fourth, and of gapless layers only graphene has been compared, whose work function it put 0.3 eV too low."}, "notes": ["The layer's values leave out spin–orbit coupling.", "The shortest contact between the crystal's layers is Te–Te.", "The layer was relaxed with about 14 Å of vacuum between its images, keeping its symmetry, and wasn't tested for distortions or unstable vibrations. Its cell is converged to about 0.3% by its stress, with any steps made between relaxations in fixed cells.", "The space group and the ground state are the bulk crystal's, as are the sizes of the errors in the later notes, though their warnings about the method hold for the layer too."], "values": {"exfoliation_energy_meV_per_Å2": 22.1, "exfoliation_energy_meV_per_atom": 42, "layer_band_gap_eV": 0.0, "layer_states_at_fermi_level_per_eV_per_atom": 0.28, "layer_work_function_eV": 5.02, "layer_magnetic_order": "none", "layer_thickness_between_outermost_nuclei_Å": 11.01, "layer_strain_when_freed_percent": -0.3, "layer_spacing_in_the_crystal_Å": 14.13, "shortest_contact_between_layers_Å": 3.95}, "structure": {"free_layer": {"layer_group_in_its_standard_setting": "p-3m1", "cell": {"a": 4.173, "b": 4.173, "gamma": 120.0}, "columns": ["element", "x", "y", "height_Å"], "atoms": [["Ag", 0.3333, 0.6667, -0.764], ["Ag", 0.6667, 0.3333, 0.764], ["Sn", 0.0, 0.0, -3.859], ["Sn", 0.0, 0.0, 3.859], ["Te", 0.3333, 0.6667, -5.505], ["Te", 0.6667, 0.3333, 5.505], ["Se", 0.6667, 0.3333, -2.005], ["Se", 0.3333, 0.6667, 2.005]], "relaxed_in": "r²SCAN+rVV10"}, "bulk_crystal": {"cell": {"a": 4.184, "c": 42.382}, "sites": [["Ag", "6c", 0, 0, 0.1846], ["Sn", "6c", 0, 0, 0.4093], ["Te", "6c", 0, 0, 0.2964], ["Se", "6c", 0, 0, 0.1195]], "relaxed_in": "r²SCAN+rVV10", "starting_structure": "a calculated one from the Alexandria database"}}, "ground_state": {"method": "r²SCAN+rVV10", "program": "dft", "energy_above_hull_meV_per_atom": 72, "magnetic_order": "none"}, "run_times": {"this_property": ["r²SCAN+rVV10 single point, 6 runs (8 atoms): from 8 s to 24 s (both of those: 845 k-points) on 16 vCPUs (AMD EPYC), summing to 85 s.", "r²SCAN+rVV10 single point, 2 runs (8 atoms, 169 k-points, cell with vacuum): 14 to 27 s each on 4 vCPUs.", "r²SCAN+rVV10 relaxation in a fixed cell, 3 runs (8 atoms, 169 k-points, cell with vacuum): from 10 s (4 steps) to 10 s (6 steps) on 16 vCPUs (AMD EPYC), summing to 30 s.", "r²SCAN+rVV10 single point with band energies (8 atoms, 169 k-points, bands at 100 k-points, cell with vacuum): 13 s on 16 vCPUs (AMD EPYC).", "Together these used 37 vCPU-minutes."]}}